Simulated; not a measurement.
{"formula": "Ti8O15", "space_group": "P-1", "property": "dielectric response", "method": {"name": "r²SCAN+U (U = 1.4 eV on Ti) finite displacements for the vibrations and the Born charges, by forces and Berry phases, and HSE06 perturbation theory for the electronic permittivity, at 0 K, in its magnetic order", "program": "dft", "known_error": "In our tests of this method on magnetic insulators in which HSE06 gave a value, most of them with a U, the electronic permittivity was typically 5% from the measured one (12 crystals, whose mean errors reached 10%), and the static one typically 7% (15, many measured at room temperature, whose mean errors reached 21%)."}, "notes": ["Perturbation theory here doesn't take r²SCAN with spin, so the electronic permittivity is HSE06's, on the same structure.", "The indices and the reflectance, at normal incidence, hold well below the gap and above the vibrations, and the polarisability is by Clausius and Mossotti's relation. A single permittivity is a mean over directions, and the single index and the reflectance follow from the mean electronic permittivity. The principal indices are listed lowest first, and the birefringence is their spread.", "Tensors have x along a and y in the plane of a and b, and a Born tensor is that of the atom at its site's listed position, with a row for each direction of the field. An element's sites are numbered in the structure's order.", "The listed frequencies are harmonic, at Γ and transverse, with each degenerate set given once. Stability away from Γ wasn't calculated.", "The remaining notes are on the crystal's structure and ground state.", "r²SCAN+U can choose the wrong magnetic order, or give one to a crystal that really has none.", "A U can give moments to a compound with one d electron that really has none, as it does the metal SrVO₃, and VO₂, whose ions really pair."], "caution": "Some of these results are doubtful; see the notes after them.", "values": {"static_permittivity": 50.7, "electronic_permittivity": 6.78, "ionic_permittivity": 44.0, "refractive_index": 2.6, "principal_refractive_indices": [2.345, 2.425, 2.993], "birefringence": 0.648, "reflectance_below_the_gap": 0.198, "electronic_polarisability_Å3_per_formula_unit": 38.4, "static_permittivity_tensor": [[56.5, 5.6, -16.1], [5.6, 52.4, -7.0], [-16.1, -7.0, 43.3]], "electronic_permittivity_tensor": [[6.92, 1.27, -0.95], [1.27, 6.68, -1.03], [-0.95, -1.03, 6.74]], "born_charges_e": [{"site": "Ti1", "mean": 5.35, "tensor": [[5.75, -1.27, -0.11], [-0.24, 5.52, 0.79], [-0.63, 0.53, 4.78]]}, {"site": "Ti2", "mean": 5.87, "tensor": [[5.71, 1.41, -0.59], [0.43, 5.89, -0.64], [-0.1, -0.93, 6.02]]}, {"site": "Ti3", "mean": 5.42, "tensor": [[5.42, 1.3, -0.01], [0.48, 5.84, -0.27], [-0.71, -0.57, 4.99]]}, {"site": "Ti4", "mean": 3.2, "tensor": [[3.11, -0.73, 1.85], [-0.17, 2.54, 0.57], [1.75, 1.47, 3.93]]}, {"site": "Ti5", "mean": 6.17, "tensor": [[6.58, 1.6, -0.47], [1.13, 5.69, -0.53], [-0.02, -0.48, 6.23]]}, {"site": "Ti6", "mean": 4.04, "tensor": [[4.12, -1.62, -0.76], [-1.22, 4.54, 0.72], [-0.11, 0.56, 3.44]]}, {"site": "Ti7", "mean": 6.43, "tensor": [[6.3, 0.93, -1.12], [0.72, 7.13, -0.38], [-1.39, -1.34, 5.88]]}, {"site": "Ti8", "mean": 6.26, "tensor": [[6.33, 0.54, -0.14], [1.37, 5.36, -0.97], [-0.96, -0.43, 7.07]]}, {"site": "O1", "mean": -3.27, "tensor": [[-3.53, -1.53, -1.24], [-1.72, -2.62, -0.28], [-0.56, 0.33, -3.65]]}, {"site": "O2", "mean": -1.78, "tensor": [[-1.88, 0.32, -2.13], [-0.16, -0.9, -1.4], [-1.15, -0.5, -2.57]]}, {"site": "O3", "mean": -3.09, "tensor": [[-4.68, -1.76, -0.32], [-2.05, -1.91, -0.14], [0.91, -0.37, -2.67]]}, {"site": "O4", "mean": -3.08, "tensor": [[-2.77, 0.05, 1.13], [1.12, -4.56, -0.13], [0.91, 0.26, -1.92]]}, {"site": "O5", "mean": -3.41, "tensor": [[-4.16, 1.24, 2.01], [-0.26, -3.09, 0.85], [2.17, -0.07, -2.98]]}, {"site": "O6", "mean": -3.09, "tensor": [[-2.95, -0.11, 1.21], [0.98, -4.42, 0.14], [0.61, 0.8, -1.9]]}, {"site": "O7", "mean": -3.22, "tensor": [[-2.68, 0.23, 1.07], [1.43, -4.75, -0.1], [1.08, 0.76, -2.24]]}, {"site": "O8", "mean": -2.92, "tensor": [[-2.89, -1.28, 0.29], [-1.28, -2.25, 1.01], [0.25, 0.91, -3.62]]}, {"site": "O9", "mean": -3.28, "tensor": [[-3.27, -1.46, 0.2], [-1.56, -2.6, 0.67], [-0.56, 0.55, -3.98]]}, {"site": "O10", "mean": -2.99, "tensor": [[-1.56, -0.53, -0.29], [0.38, -4.2, 0.14], [-0.2, 0.71, -3.2]]}, {"site": "O11", "mean": -2.13, "tensor": [[-1.78, 0.1, -0.97], [0.26, -0.94, -0.18], [-2.51, -1.15, -3.68]]}, {"site": "O12", "mean": -3.27, "tensor": [[-3.4, -1.33, -0.73], [-1.69, -2.69, 0.4], [0.03, 0.97, -3.72]]}, {"site": "O13", "mean": -2.15, "tensor": [[-2.09, 1.77, -0.45], [0.79, -2.39, -0.07], [-0.07, -0.35, -1.97]]}, {"site": "O14", "mean": -1.97, "tensor": [[-1.87, 1.22, -0.18], [1.25, -2.02, -0.64], [-0.09, -1.25, -2.02]]}, {"site": "O15", "mean": -3.07, "tensor": [[-3.81, 0.93, 1.76], [0, -3.2, 0.46], [1.34, -0.41, -2.21]]}], "infrared_active_frequencies_cm-1": [96, 116, 134, 141, 153, 154, 165, 183, 187, 204, 212, 214, 221, 232, 242, 250, 259, 265, 270, 281, 283, 289, 292, 296, 301, 314, 330, 333, 346, 352, 364, 366, 371, 377, 389, 397, 402, 406, 426, 426, 429, 432, 440, 446, 452, 455, 463, 472, 476, 499, 503, 511, 529, 538, 541, 556, 568, 579, 592, 626, 647, 696, 717, 728, 758, 773], "permittivity_that_each_adds": [1.64, 1.12, 0.82, 4.03, 5.79, 0.73, 0.33, 1.18, 0.59, 1.71, 5.0, 0.13, 1.41, 1.1, 0.19, 0.66, 0.57, 0.95, 1.48, 1.56, 0.45, 0.13, 1.57, 3.9, 0.54, 0.29, 0.06, 0.07, 0.27, 0.12, 0.23, 0.2, 0.58, 0.24, 0.03, 0.13, 0.09, 0.0, 0.04, 0.32, 0.06, 0.08, 0.02, 0.27, 0.13, 0.13, 0.15, 0.11, 0.12, 0.4, 0.64, 0.09, 0.24, 0.07, 0.05, 0.03, 0.25, 0.06, 0.33, 0.21, 0.14, 0.0, 0.02, 0.03, 0.01, 0.05], "other_optical_frequencies_cm-1": [97, 114, 124, 131, 145, 157, 159, 165, 173, 178, 183, 194, 199, 205, 219, 231, 237, 242, 245, 264, 271, 276, 286, 292, 295, 305, 316, 327, 333, 344, 354, 359, 363, 366, 372, 380, 392, 401, 407, 409, 418, 423, 430, 437, 446, 447, 453, 460, 471, 479, 482, 490, 501, 506, 524, 528, 535, 554, 564, 578, 585, 598, 600, 625, 711, 731, 747, 778, 805], "highest_polar_longitudinal_frequency_cm-1": 842}, "structure": {"cell": {"a": 5.562, "b": 7.135, "c": 13.422, "alpha": 100.69, "beta": 96.26, "gamma": 108.39}, "sites": [["Ti", "2i", 0.0088, 0.3121, 0.3084], ["Ti", "2i", 0.0313, 0.8199, 0.3134], ["Ti", "2i", 0.2697, 0.2775, 0.9519], ["Ti", "2i", 0.274, 0.7748, 0.9489], ["Ti", "2i", 0.327, 0.3924, 0.5628], ["Ti", "2i", 0.3278, 0.894, 0.5682], ["Ti", "2i", 0.3577, 0.5361, 0.1819], ["Ti", "2i", 0.3593, 0.0328, 0.1759], ["O", "2i", 0.0021, 0.6453, 0.8376], ["O", "2i", 0.0482, 0.2802, 0.4455], ["O", "2i", 0.068, 0.858, 0.0514], ["O", "2i", 0.085, 0.4452, 0.653], ["O", "2i", 0.1064, 0.0654, 0.2573], ["O", "2i", 0.2319, 0.1416, 0.611], ["O", "2i", 0.2663, 0.7671, 0.218], ["O", "2i", 0.2829, 0.326, 0.8216], ["O", "2i", 0.3001, 0.9299, 0.4219], ["O", "2i", 0.3073, 0.5495, 0.0258], ["O", "2i", 0.3506, 0.8553, 0.7173], ["O", "2i", 0.3788, 0.4815, 0.3124], ["O", "2i", 0.409, 0.2627, 0.1074], ["O", "2i", 0.4217, 0.0587, 0.9218], ["O", "2i", 0.4292, 0.6519, 0.524]], "relaxed_in": "r²SCAN+U (U = 1.4 eV on Ti)", "starting_structure": "a measured one from the Crystallography Open Database"}, "ground_state": {"method": "r²SCAN+U", "program": "dft", "energy_above_hull_meV_per_atom": 5, "magnetic_order": "antiferromagnetic", "kind_of_order_is_decided_in_this_method": false}, "notes_on_the_results": {"notes": ["Of the 44.0 that the ions add to the mean permittivity, 5.79 comes from the vibration at 153 cm⁻¹ (kinetic energy 82% Ti and 18% O), 5.00 from that at 212 cm⁻¹ (65% O and 35% Ti) and 4.03 from that at 141 cm⁻¹ (86% Ti and 14% O). The lowest vibration that adds 0.1 or more is at 96 cm⁻¹ (76% Ti and 24% O), and adds 1.64. The polar vibrations' mean frequency, weighted by what each adds and taken over inverse squares, is 188 cm⁻¹.", "The lowest optical vibration's kinetic energy is 76% Ti and 24% O, and the highest one's 95% O.", "Where the gap without exact exchange is narrow or closed, as it is here, HSE06's electronic permittivity can be far off.", "Whether it has a gap depends on its magnetic state, since it is a metal in at least one other that was tried.", "The structure's symmetry forbids piezoelectricity.", "For comparison, the crystal was relaxed again and calculated wholly in PBEsol, with a U of 4 eV on Ti. Its volume there is 0.6% larger. Its gap on the k-mesh is then 1.51 eV. That gives a mean electronic permittivity of 6.29 and a static one of 37.9, with the lowest vibration at 96 cm⁻¹. That relaxation, and any run in PBEsol with phonons or Berry phases, count in this record's times, but not in its values.", "The remaining notes are on the crystal's structure and ground state.", "Against the structure on which the magnetic orders were first compared, the lowest one's relaxation shifts atoms by up to 0.10 Å."]}, "run_times": {"this_property": ["r²SCAN+U finite-difference Γ-point phonons with their ground state (46 atoms, 96 k-points, spin-polarised): 7.9 h on 16 vCPUs (AMD EPYC).", "r²SCAN+U single point with Berry-phase polarisation, 139 runs (46 atoms, 126 k-points, spin-polarised): 13 to 27 min each on 32 vCPUs, summing to 35 h.", "HSE06 single point (46 atoms, 24 k-points, spin-polarised): 6.1 min on 16 vCPUs (AMD EPYC).", "HSE06 DFPT permittivity and Born charges with their ground state (46 atoms, 24 k-points, spin-polarised): 4.1 h on 32 vCPUs (AMD EPYC).", "PBEsol+U single point, 3 runs (46 atoms, spin-polarised): from 30 s (24 k-points) to 2.7 min (96 k-points) on 16 vCPUs (AMD EPYC), summing to 3.8 min.", "PBEsol+U search for the lowest filling of the orbitals (46 atoms, 6 k-points, spin-polarised, light settings): 3.7 min on 4 vCPUs (AMD EPYC).", "PBEsol+U relaxation (46 atoms, 24 k-points, spin-polarised, 8 steps): 2.0 min on 16 vCPUs (AMD EPYC).", "PBEsol+U single point with band energies, 2 runs (46 atoms, 96 k-points, spin-polarised): 2.0 min (bands at 29 k-points) and 3.9 min (bands at 87 k-points) on 16 vCPUs (AMD EPYC).", "PBEsol+U DFPT Γ-point phonons, permittivity and Born charges with their ground state (46 atoms, 40 k-points, 96-point k-mesh for the field's response in a reduced basis, spin-polarised): 7.0 h on 32 vCPUs (AMD EPYC).", "Together these used 1609 vCPU-hours."]}}